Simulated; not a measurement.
{"formula": "Ag3NbTe2S2", "space_group": "Cmm2", "property": "second-order optical susceptibility", "method": {"name": "r²SCAN perturbation theory to third order, for the electrons at low frequency with the ions held, on the structure from r²SCAN+rVV10", "program": "The DFT code, with our own scripts for the figures over directions", "known_error": "In our tests on CdTe, ZnGeP₂, GaAs and ZnO, whose gaps in r²SCAN are under 1.5 eV, the largest entries were 1.2, 1.2, 1.35 and 3.2 times those measured with infrared light (ZnO's by Zu et al., arXiv:2304.14532), and a smaller entry was far rougher."}, "notes": ["The response has local fields but no excitons, and keeps r²SCAN's own gap, which is about 1.2 eV on its k-mesh, though a mesh can miss the band edges.", "d is half of χ⁽²⁾, in Voigt's notation with x, y and z along a, b and c. Symmetry, and Kleinman's at low frequency, gives the entries that aren't listed, and all change sign in the inverted crystal.", "A powder's d is Kurtz and Perry's root mean square over orientations, which ignores phase matching. The largest d is a size, without its sign.", "The values leave out spin–orbit coupling.", "The remaining notes are on the crystal's structure and ground state.", "r²SCAN+rVV10 puts Cu's and Ag's filled d levels too high, so such a compound's gap is typically 0.6 to 1.1 eV too narrow, and can close."], "values": {"powder_d_pm_per_V": 10.5, "largest_d_with_pump_and_harmonic_polarised_alike_pm_per_V": 15.6, "light_polarised_for_that_d": "at θ = 60° from z and φ = 0° from x", "d_pm_per_V": {"d31": 15.5, "d33": -14.5, "d32": -0.29}, "refractive_indices_for_light_polarised": {"along a": 2.562, "along b": 2.46, "along c": 2.395}, "miller_ratio_pm_per_V": 0.079}, "structure": {"cell": {"a": 8.4, "b": 9.036, "c": 6.126}, "sites": [["Ag", "2a", 0, 0, 0], ["Ag", "4c", 0.25, 0.25, 0.4954], ["Nb", "2a", 0, 0, 0.4981], ["Te", "4d", 0.267, 0, 0.7504], ["S", "4e", 0, 0.2091, 0.2779]], "relaxed_in": "r²SCAN+rVV10", "starting_structure": "a calculated one from the Open Quantum Materials Database"}, "ground_state": {"method": "r²SCAN+rVV10", "program": "dft", "energy_above_hull_meV_per_atom": 137, "magnetic_order": "none"}, "notes_on_the_results": {"notes": ["Miller's ratio is the powder's d over the cube of the mean linear susceptibility. The run bounds its own numerical error at 0.04 pm/V in an entry of d."]}, "run_times": {"this_property": ["r²SCAN DFPT Raman tensors and χ⁽²⁾ with their ground state (8 atoms, 4×4×4 k-mesh, 7×7×7 k-mesh for the density and further k-points of its own for the field's response): 5.6 min on 16 vCPUs (Intel Xeon)."]}}